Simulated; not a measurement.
{"formula": "Sr6IrZn2", "space_group": "P2_1/c", "property": "Mössbauer parameters", "of": {"nucleus": "193Ir"}, "method": {"name": "r²SCAN", "program": "dft", "known_error": "These runs use the DFT code's usual PAW data, as the ground state did."}, "notes": ["The hyperfine field rests on the calculated magnetic order, leaves out its orbital and dipolar parts, which can be as large, and isn't given as a value. It has hardly been tested at this nucleus, and may be several times off.", "Spin–orbit coupling is left out, which can move the gradients at and beside Ir. In our tests it moved some heavy elements' by next to nothing, and Bi's in Bi₂Se₃ by over half.", "The gradients are those of the magnetic state, whose order, uneven filling of the orbitals or slight distortion can give a site a gradient or an asymmetry that the structure's symmetry forbids."], "caution": "The crystal's structure or ground state is in some doubt; see the notes after the results.", "structure": {"cell": {"a": 7.42, "b": 8.487, "c": 13.434, "beta": 123.74}, "sites": [["Sr", "4e", 0.1106, 0.034, 0.2431], ["Sr", "4e", 0.2178, 0.6936, 0.0614], ["Sr", "4e", 0.389, 0.1665, 0.0629], ["Ir", "2a", 0, 0, 0], ["Zn", "4e", 0.2954, 0.1137, 0.7431]], "relaxed_in": "r²SCAN", "starting_structure": "a guess, made by putting other elements into a known structure and scaling its cell"}, "values": {"sites": {"Ir": {"isomer_shift_mm_per_s": 3.21, "quadrupole_splitting_mm_per_s": 0.56, "Vzz_1e21_V_per_m2": 3.47, "asymmetry": 0.51, "Vzz_axis": "at 38° to its shortest bond (to Sr)", "contact_hyperfine_field_T": null}}}, "ground_state": {"method": "r²SCAN", "program": "dft", "energy_above_hull_meV_per_atom": null, "magnetic_order": "ferromagnetic"}, "notes_on_the_results": {"notes": ["The parameters are for atoms at rest. Velocities are for the γ ray of 73 keV. The splitting has the sign of eQVzz, for the ground level's tabulated quadrupole moment Q of +751 mb (Stone, IAEA, INDC(NDS)-0833, 2021).", "At Ir the calculation gives a contact hyperfine field of +14.9 T, counted as positive along the crystal's net spin moment.", "The isomer shift is against Ir metal, from the density at the nucleus by a straight line that is fitted to the measured shifts of 7 sites. So few sites make the known error itself unsure, and five of them are complex ions, which we calculated in salts of our own choice.", "The remaining notes are on the crystal's structure and ground state.", "DFT often gives a metal weak moments that the real one lacks, so this one's may not be real.", "We don't give the energy above the hull, which is in doubt."]}, "run_times": {"this_property": ["r²SCAN single point with electric field gradients (18 atoms, 280 k-points, spin-polarised): 5.3 min on 16 vCPUs (Intel Xeon).", "r²SCAN single point with electric field gradients on a coarser k-mesh as a check (18 atoms, 140 k-points, spin-polarised): 5.8 min on 16 vCPUs (Intel Xeon).", "Together these used 2.9 vCPU-hours."]}}